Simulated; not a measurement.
{"series": "Interstitials in the middle of the oxide, in a stack of amorphous HfO₂ between Ti₃AlC(001) electrodes, by the element", "what_changes": "the element", "about": "These values are gathered from the members' own records, and the series may have further members that aren't given here. A pair of members is compared in the methods that have both. The methods disagree on it if two put it in opposite orders, each by more than any stated margin, and it's otherwise too close to tell if one is within that margin. Signs are counted likewise. A percentage is null where the mean size is within the margin. Agreement between methods doesn't show that they're right.", "quantities": [{"quantity": "the formation energy at the electrode's Fermi level, with atoms from their elements, in eV", "methods_and_checks": ["Plane-wave PAW DFT, with waves that fade out about a cutoff of 510 eV and end at 561, a shifted 2×2×1 k-mesh and 0.2 eV of Gaussian smearing, extrapolated to none. The meta-GGA r²SCAN relaxed all the atoms, and so did the screened hybrid HSE06 for a defect that was put over 3.5 Å into the oxide. The other values, with the meta-GGA LAK's and the GGA PBEsol's, are single points on r²SCAN's structures. Each functional's last run had a search for lower electronic states, and a free spin unless a note says otherwise. A hybrid gives the oxide the widest gap of these, and is the least suited to the metal. Against 10 measured barriers for electrons, in stacks with stoichiometric interfaces, HSE06 was 1.34 eV off on average (42% of their size), mostly too low. That failed our check, as it did no better between like cases than predicting no change. Against 8 measured barriers for electrons, in stacks with oxidised interfaces, HSE06 was 0.80 eV off on average (25% of their size), mostly too low. That failed our check, as it did no better between like cases than predicting no change. A defect's shift of the barrier had the measured sign in 9 of 9 cases in HSE06, as a median over sites, though 7 of those medians were under 0.1 eV. No formation energy or size of a shift was checked. The cell is neutral, so any charge on the defect comes from the electrodes, whose Fermi level sets it. Every value is for this cell's 7.2 × 10¹³ defects per cm², with no correction to a lone defect. Inside the oxide that density favours smaller charges, lowers a positive defect's levels and raises a negative one's. No value has vibrations or temperature."], "members": [{"member": "H, 9.2 Å from the electrode's outer plane at interface 1, in the amorphous HfO₂", "note": "Its charge state is −1 in HSE06, LAK and r²SCAN. In HSE06 the bonding also changed over 5 Å from the defect (Hf130–O248), which is particular to this model, and the bands' shifts include that dipole. In r²SCAN the oxide's inner atoms hold a little charge at the Fermi level, in the tails of the electrode's states or in states of their own. With a free spin HSE06 makes a false magnet of this electrode (0.10 μB on its average atom), so its values here have no spin. In LAK the spins of far atoms differ from the clean stack's, which adds noise to that energy.", "HSE06": -0.2, "LAK": -0.49, "r²SCAN": -0.32}, {"member": "O, 9.1 Å from the electrode's outer plane at interface 1, in the amorphous HfO₂", "note": "Its charge state is −2 in HSE06, LAK and r²SCAN. In HSE06 the bonding also changed over 5 Å from the defect (Hf130–O248), which is particular to this model, and the bands' shifts include that dipole. In r²SCAN the oxide's inner atoms hold a little charge at the Fermi level, in the tails of the electrode's states or in states of their own. By a continuum model that is good to about a factor of two, with a charge of −2 its periodic copies raise the formation energy by roughly 0.1 eV, against a lone defect's between the same electrodes. With a free spin HSE06 makes a false magnet of this electrode (0.10 μB on its average atom), so its values here have no spin. In LAK and r²SCAN the spins of far atoms differ from the clean stack's, which adds noise to that energy.", "HSE06": -4.46, "LAK": -4.95, "r²SCAN": -4.82}], "agreement": {"margin": 0.05, "all methods": {"on_each_member's_sign": {"agree": 2, "disagree": 0}, "on_each_pair's_order": {"agree": 1, "disagree": 0}}, "LAK against HSE06": {"on_each_member's_sign": {"agree": 2, "disagree": 0}, "on_each_pair's_order": {"agree": 1, "disagree": 0}, "mean_difference": -0.39, "mean_absolute_difference_as_percent_of_the_mean_size": 16.7, "mean_absolute_difference_in_changes_between_members_as_percent_of_their_mean_size": 4.7}, "r²SCAN against HSE06": {"on_each_member's_sign": {"agree": 2, "disagree": 0}, "on_each_pair's_order": {"agree": 1, "disagree": 0}, "mean_difference": -0.24, "mean_absolute_difference_as_percent_of_the_mean_size": 10.3, "mean_absolute_difference_in_changes_between_members_as_percent_of_their_mean_size": 5.6}}}]}